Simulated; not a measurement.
{"title": "Co-reactant's ligand exchange, on hydroxylated wurtzite ZnO(0001), with 5.6 bridging OH per nm²: first Sn(NMe₂)₄ binds at O–H and loses NMe₂ as HNMe₂; and in this step H₂O replaces the grafted group's NMe₂ with OH, releasing HNMe₂", "sort": "co-reactant's ligand exchange", "process": "Steps of this sort occur in a co-reactant's half-cycle of atomic layer deposition. These molecules and this surface are one of many combinations that were calculated for comparison, and need not be a working process.", "equation": "O–Sn(NMe₂)₃* + H₂O → O–Sn(NMe₂)₂(OH)* + HNMe₂", "notation": "A star marks what is bound to the surface. The atoms before a grafted atom count the surface's hydrogens that its ligands have taken, and it may be bonded to more. NMe₂ is dimethylamido.", "surface": "hydroxylated wurtzite ZnO(0001), with 5.6 bridging OH per nm², carrying the product of O–H* + Sn(NMe₂)₄ → O–Sn(NMe₂)₃* + HNMe₂. Its Sn atom is bonded to one O and one OH of the face's own", "molecules": ["Sn(NMe₂)₄, tetrakis(dimethylamido)tin (TDMASn)", "H₂O, water", "HNMe₂, dimethylamine"], "series": [{"series": "on several surfaces: first Sn(NMe₂)₄ binds at X–H and loses NMe₂ as HNMe₂; and in this step H₂O replaces the grafted group's NMe₂ with OH, releasing HNMe₂", "what_changes": "the surface", "here": "hydroxylated wurtzite ZnO(0001), with 5.6 bridging OH per nm²"}, {"series": "on hydroxylated wurtzite ZnO(0001), with 5.6 bridging OH per nm²: first SnL₄ binds at O–H and loses L as HL; and in this step H₂O replaces the grafted group's L with OH, releasing HL", "what_changes": "the ligand L", "here": "NMe₂"}, {"series": "on hydroxylated wurtzite ZnO(0001), with 5.6 bridging OH per nm²: first a precursor of Sn binds at O–H and loses NMe₂ as HNMe₂; and in this step H₂O replaces the grafted group's NMe₂ with OH, releasing HNMe₂", "what_changes": "the rest of the precursor", "here": "Sn(NMe₂)₄"}], "method": {"slab": "The slab was cut from the bulk crystal, with 4 bilayers, of which the lowest 2 are held. It has one OH for every two top Zn, at places that were sought with the learned potential PET-MAD and ranked in r²SCAN+rVV10. Its back has H on half of the O, which fills its bands. The cell has r²SCAN+rVV10's own lattice constants. The slab is undoped, so the field of the crystal's spontaneous polarisation isn't screened by carriers. For this record DFT relaxed all but the 54 held atoms of the slab's 141 (SnZn₄₈C₆H₂₉N₃O₅₄), in a periodic cell of 11.17 by 11.17 Å at 120° (1.08 nm²) that is 30 Å high.", "dft": "Plane-wave PAW DFT in our DFT code, with a cutoff of 540 eV (around which the plane waves fade out), the Γ point alone, Gaussian smearing of 0.01 eV and a dipole correction. Each gas is one molecule in a box, at the same cutoff. Structures were converged on r²SCAN+rVV10's own forces, to 0.03 eV/Å unless a doubt says otherwise, by our optimiser, in which a learned potential only chooses the next point. Each energy is then a single point with a search for lower electronic states, magnetic ones included. The values in HSE06-D3(BJ), rev-vdW-DF2 and RPBE are such single points on r²SCAN+rVV10's structures, and not those methods' own minima or saddles. RPBE has no dispersion term, so can put a state that dispersion binds, as it does a large adsorbed molecule, far too high.", "search": "Paths were searched with the potential PET-MAD (PET-MAD-S 1.6, learned from r²SCAN without spin), with D3(BJ) added. From 9 choices of reacting atoms it relaxed 281 poses with the bonds half made, tried to climb from 35 of them to saddles, and drove the bonds from 52 other starts, and found 3 paths, repeats included. The choices were of these sorts: at the grafted Sn, with the molecule's hydrogen going straight to the NMe₂; at the grafted Sn, with the molecule's proton passed on by an OH bonded to two Zn; at the grafted Sn, with the molecule's proton passed on by an OH bonded to three Zn; at the grafted Sn, with the molecule's proton passed on by an OH bonded to one Sn and one Zn. A second learned potential made 166 further searches for saddles and relaxed 200 poses of the adsorbed gas. The path that is given began as the second potential's proposal. 5 of the lowest paths were then tried in DFT. The record gives one that runs downhill from the gas if there is one, and otherwise the lowest, preferring those without side reactions. Each saddle has a negative curvature in DFT, and was followed down on both sides. A lower path, or another reaction altogether, may exist. Any barrier between the gas and the path's start wasn't searched for in DFT.", "zero_point_terms": "They are harmonic, from the vibrations of 19 atoms at and around the reacting bonds, with all the others held. Each is for r²SCAN+rVV10's own states, and needn't suit a method whose value is between others. None is given for a value whose free molecule isn't wholly among those atoms.", "warnings": "The optimiser's points go through the program's interface for dynamics, which can warn of a trajectory's energy whenever the search jumps to an unrelated structure. A real change of electronic state at a given structure shows against its single point, and is then listed as a doubt."}, "known_errors": ["This sort of step missed our check against measurements. Against 4 measured apparent activation energies, of silanes with silica's OH and of water with Al–CH₃, with zero-point terms added, r²SCAN+rVV10 was off by 0.27 eV on average (31% of their mean size), and too low in 2. On the same structures the error was 0.26 eV (30%) in HSE06-D3(BJ), 0.28 eV (33%) in rev-vdW-DF2, 0.48 eV (56%) in RPBE. Of 5 differences over 0.3 eV between those cases, r²SCAN+rVV10 had the right sign in 3, and was off by 0.45 eV (55%) on average. One reference was measured in supercritical CO₂, and one is our slope through two measured rates. No barrier of a metal precursor, or on a nitride, was checked. As a rough test of energies, one molecule's ligand exchanges in r²SCAN+rVV10 released this share of a whole cycle's measured heat, which includes the film's condensation: 72% for Al₂O₃.", "In 97 random steps of this kind, searched with one potential, a second search with twice the tries found a path more than 0.1 eV lower, or one with no barrier, in 16, where barriers averaged 0.9 eV. Three slower ones hadn't ended, and neither search can find a mechanism that wasn't among its routes.", "On our structures, mostly of non-metals, VASP's single points repeated 133 of r²SCAN+rVV10's barriers to 0.008 eV on average (1% of their mean size), and 159 reaction energies to 0.012 eV (1%). A finer k-mesh moved such values by under 0.01 eV on average (under 1%), and by 0.17 eV at most.", "Energies are electronic ones, extrapolated to no smearing, with no zero-point, thermal or entropy terms and no spin–orbit coupling. They hold for this slab and coverage, and the slab's size wasn't varied for this case."], "doubts": ["Some of these results are doubtful; see the notes after them."], "reacting_bonds": {"site_and_mechanism": "at the grafted Sn, with the molecule's proton passed on by an OH bonded to one Sn and one Zn", "bonds_to_form": ["Sn114–O142", "H143–O106", "H111–N116"], "bonds_to_break": ["O142–H143", "O106–H111"], "bonds_free_to_break_or_stay": ["Zn96–N116", "Sn114–N116"]}, "outcome": "Two saddles were found on the path.", "values": [{"quantity": "barrier", "definition": "The energy of saddle 1 less that of the adsorbed complex. It's the path's largest rise from a minimum to a later saddle. The path itself starts 1.08 eV above the latter, and no barrier between those two was calculated.", "eV": {"r²SCAN+rVV10": 1.21, "HSE06-D3(BJ)": 1.35, "rev-vdW-DF2": 1.23, "RPBE": 1.02}, "agreement": "The slab's 3 methods with dispersion span 0.14 eV, or 12% of r²SCAN+rVV10's value.", "zero_point_term_to_add_eV": {"r²SCAN+rVV10": -0.13}}, {"quantity": "saddle's energy from the gas", "definition": "The energy of saddle 1 less that of the reactants apart. It's negative where the saddle lies below the gas's level.", "eV": {"r²SCAN+rVV10": -0.08, "HSE06-D3(BJ)": 0.07, "rev-vdW-DF2": 0.07, "RPBE": 0.4}, "agreement": "The slab's 3 methods with dispersion disagree on the sign, and span 0.15 eV. RPBE, without dispersion, has the opposite sign to r²SCAN+rVV10.", "zero_point_term_to_add_eV": {"r²SCAN+rVV10": 0.0}}, {"quantity": "reverse barrier", "definition": "The energy of saddle 1 less that of the path's end. It's the largest such rise on the way back from the path's end.", "eV": {"r²SCAN+rVV10": 1.18, "HSE06-D3(BJ)": 1.15, "rev-vdW-DF2": 1.07, "RPBE": 1.08}, "agreement": "The slab's 3 methods with dispersion span 0.11 eV, or 9% of r²SCAN+rVV10's value.", "zero_point_term_to_add_eV": {"r²SCAN+rVV10": -0.14}}, {"quantity": "adsorption energy", "definition": "The energy of the adsorbed complex less that of the reactants apart. It's negative where the gas binds. The value includes a change of the surface's own, in which Zn99–O105 parted. Only places near the reacting sites were searched.", "eV": {"r²SCAN+rVV10": -1.3, "HSE06-D3(BJ)": -1.28, "rev-vdW-DF2": -1.16, "RPBE": -0.62}, "agreement": "The slab's 3 methods with dispersion agree on the sign, and span 0.14 eV, or 11% of r²SCAN+rVV10's value. RPBE, without dispersion, has the same sign as r²SCAN+rVV10.", "zero_point_term_to_add_eV": {"r²SCAN+rVV10": 0.13}}, {"quantity": "reaction energy", "definition": "The energy of the products apart less that of the reactants apart. It's negative where the step releases energy. The surface after was relaxed from this path's end, and may not be in its lowest form.", "eV": {"r²SCAN+rVV10": -0.15, "HSE06-D3(BJ)": -0.11, "rev-vdW-DF2": -0.1, "RPBE": -0.82}, "agreement": "The slab's 3 methods with dispersion agree on the sign, and span 0.05 eV, or 33% of r²SCAN+rVV10's value. RPBE, without dispersion, has the same sign as r²SCAN+rVV10."}, {"quantity": "reaction energy to the lowest product found", "definition": "The same equation's energy, to the lowest product of a separate search over sites and conformers, which a learned potential proposed and DFT relaxed. No path to that product was calculated. This case's series take this value. Its route or site, before it relaxed: at the grafted Sn, with the molecule's hydrogen going straight to the NMe₂. In it Zn96 is bonded to O79, O84, O89 and O142; Sn114 is bonded to O103, N125, O106, O142 and N134; O142 is bonded to H144, Zn96 and Sn114.", "eV": {"r²SCAN+rVV10": -0.81, "HSE06-D3(BJ)": -0.81, "rev-vdW-DF2": -0.86, "RPBE": -1.57}, "agreement": "The slab's 3 methods with dispersion agree on the sign, and span 0.05 eV, or 6% of r²SCAN+rVV10's value. RPBE, without dispersion, has the same sign as r²SCAN+rVV10."}, {"quantity": "reaction energy before anything leaves", "definition": "The energy of the path's end less that of the reactants apart.", "eV": {"r²SCAN+rVV10": -1.26, "HSE06-D3(BJ)": -1.07, "rev-vdW-DF2": -1.0, "RPBE": -0.68}, "agreement": "The slab's 3 methods with dispersion agree on the sign, and span 0.26 eV, or 21% of r²SCAN+rVV10's value. RPBE, without dispersion, has the same sign as r²SCAN+rVV10.", "zero_point_term_to_add_eV": {"r²SCAN+rVV10": 0.13}}, {"quantity": "desorption energy of what leaves", "definition": "The energy of the products apart less that of the path's end. It includes the surface's relaxation afterwards, and no barrier to it was searched for.", "eV": {"r²SCAN+rVV10": 1.11, "HSE06-D3(BJ)": 0.96, "rev-vdW-DF2": 0.9, "RPBE": -0.13}, "agreement": "The slab's 3 methods with dispersion agree on the sign, and span 0.21 eV, or 19% of r²SCAN+rVV10's value. RPBE, without dispersion, has the opposite sign to r²SCAN+rVV10."}], "rate_constants": {"about": "log₁₀ of rates in s⁻¹ over one saddle at one site, by harmonic transition-state theory. Each takes its method's energies, and r²SCAN+rVV10's quantum vibrations of the atoms that the zero-point terms cover, with those under 50 cm⁻¹ raised to that. The spread is that of the methods with dispersion. It isn't the whole error, since tunnelling, other paths, anharmonic motion and the other atoms' entropy are left out. None is given where a barrier is too low for the theory, or from a molecule that the method binds by under 3kT. They haven't been checked against measurements, and aren't rates of growth or etching.", "tables": [{"of": "From the gas over saddle 1. It's for a free site and an ideal gas at 1 Torr, and holds while adsorbed molecules mostly desorb again. None is given where they would mostly fill the site.", "rates": [{"celsius": 200, "log10_per_second": {"r²SCAN+rVV10": null, "HSE06-D3(BJ)": null, "rev-vdW-DF2": 1.6, "RPBE": -2.0}}, {"celsius": 300, "log10_per_second": {"r²SCAN+rVV10": 3.0, "HSE06-D3(BJ)": 1.6, "rev-vdW-DF2": 1.7, "RPBE": -1.3}, "spread_in_decades": 1.4}, {"celsius": 400, "log10_per_second": {"r²SCAN+rVV10": 2.9, "HSE06-D3(BJ)": 1.7, "rev-vdW-DF2": 1.8, "RPBE": -0.7}, "spread_in_decades": 1.2}]}, {"of": "From the adsorbed complex over saddle 1. The molecule can desorb instead, so this doesn't rank gases by how readily they react.", "rates": [{"celsius": 100, "log10_per_second": {"r²SCAN+rVV10": -1.4, "HSE06-D3(BJ)": -3.3, "rev-vdW-DF2": -1.6, "RPBE": 1.2}, "spread_in_decades": 1.9}, {"celsius": 200, "log10_per_second": {"r²SCAN+rVV10": 1.8, "HSE06-D3(BJ)": 0.3, "rev-vdW-DF2": 1.6, "RPBE": 3.9}, "spread_in_decades": 1.5}, {"celsius": 300, "log10_per_second": {"r²SCAN+rVV10": 3.9, "HSE06-D3(BJ)": 2.7, "rev-vdW-DF2": 3.8, "RPBE": 5.6}, "spread_in_decades": 1.2}, {"celsius": 400, "log10_per_second": {"r²SCAN+rVV10": 5.4, "HSE06-D3(BJ)": 4.3, "rev-vdW-DF2": 5.3, "RPBE": 6.9}, "spread_in_decades": 1.1}]}, {"of": "Backwards from the path's end over saddle 1. The molecule can desorb instead, so this doesn't rank gases by how readily they react.", "rates": [{"celsius": 100, "log10_per_second": {"r²SCAN+rVV10": -1.4, "HSE06-D3(BJ)": -1.0, "rev-vdW-DF2": 0.1, "RPBE": null}, "spread_in_decades": 1.5}, {"celsius": 200, "log10_per_second": {"r²SCAN+rVV10": 1.6, "HSE06-D3(BJ)": 1.9, "rev-vdW-DF2": 2.8, "RPBE": null}, "spread_in_decades": 1.2}, {"celsius": 300, "log10_per_second": {"r²SCAN+rVV10": 3.5, "HSE06-D3(BJ)": 3.8, "rev-vdW-DF2": 4.5, "RPBE": null}, "spread_in_decades": 1.0}, {"celsius": 400, "log10_per_second": {"r²SCAN+rVV10": 4.9, "HSE06-D3(BJ)": 5.2, "rev-vdW-DF2": 5.8, "RPBE": null}, "spread_in_decades": 0.9}]}]}, "states": {"about": "All of these are r²SCAN+rVV10's, unless a key names another method. An atom's number is its place in the cell, and a bonded neighbour is any atom within about 1.3 times the sum of the covalent radii, which at a saddle can be a mere contact. Energies count from the surface before the step, with any arriving gas far away. An imaginary wavenumber is from DFT's curvature along a direction that the optimiser's model gave, so its size is a lower limit. Stiff vibrations are the harmonic ones above 1300 cm⁻¹, of the atoms around the reacting bonds alone. A slab's gap and edges are those of the whole thin slab at its k-points, surface states and underside included, so they aren't the material's own. Where a molecule has no bound empty level, its LUMO is a state of its box. The dipole is the whole cell's, and is positive where its positive end is on top.", "in_order": [{"state": "the surface before the step", "is": "a minimum", "lengths_Å": {"H111–N116": 3.72, "O106–H111": 0.98, "Zn96–N116": 2.28, "Sn114–N116": 2.24}, "stiff_vibrations_per_cm": [3369], "bonded_neighbours_Å": {"Zn96": "O79 2.10, O84 2.10, O89 2.22, O104 2.27, O108 2.30, N116 2.28", "O106": "H111 0.98, Zn102 2.01, Sn114 2.05", "H111": "O106 0.98", "Sn114": "O103 1.95, O106 2.05, N125 2.03, N116 2.24, N134 2.25", "N116": "C117 1.47, C115 1.47, Sn114 2.24, Zn96 2.28"}, "bader_charges_e": {"Zn96": 1.35, "O106": -1.29, "H111": 0.62, "Sn114": 2.31, "N116": -1.14}, "gap_eV": {"r²SCAN+rVV10": 0.99, "HSE06-D3(BJ)": 2.1}, "band_edges_from_the_vacuum_eV": {"r²SCAN+rVV10": {"highest_filled": -4.65, "lowest_empty": -3.66}, "HSE06-D3(BJ)": {"highest_filled": -5.32, "lowest_empty": -3.21}}, "dipole_e_Å": -0.29}, {"state": "the arriving gas", "is": "a molecule of H₂O", "lengths_Å": {"O142–H143": 0.96}, "stiff_vibrations_per_cm": [1642, 3811, 3913], "bonded_neighbours_Å": {"O142": "H143 0.96, H144 0.96", "H143": "O142 0.96"}, "bader_charges_e": {"O142": -1.13, "H143": 0.57}, "homo_lumo_gap_eV": {"r²SCAN+rVV10": 7.22, "HSE06-D3(BJ)": 7.97}}, {"state": "the adsorbed complex", "is": "a minimum off the path, the lowest that was found with the gas whole, which may lie at another site", "energy_eV": -1.3, "lengths_Å": {"O142–H143": 1.01, "O142–Zn99": 2.02, "H143–O105": 1.6}, "stiff_vibrations_per_cm": [1703, 2928, 3129, 3227], "bonded_neighbours_Å": {"Zn99": "O81 1.94, O87 1.95, O90 1.95, O142 2.02", "O105": "H110 0.96, Zn94 1.96", "O142": "H144 1.00, H143 1.01, Zn99 2.02", "H143": "O142 1.01"}, "bader_charges_e": {"Zn99": 1.3, "O105": -1.25, "O142": -1.26, "H143": 0.64, "sum over the atoms from the gas": 0.01}, "gap_eV": {"r²SCAN+rVV10": 0.96, "HSE06-D3(BJ)": 2.05}, "dipole_e_Å": -0.37, "other_bonds_since_the_reactants": "Zn99–O142 formed, and Zn96–O108 and Zn99–O105 parted"}, {"state": "the path's start", "is": "a minimum", "energy_eV": -0.22, "lengths_Å": {"Sn114–O142": 2.53, "H143–O106": 1.78, "H111–N116": 2.14, "O142–H143": 0.99, "O106–H111": 0.97, "Zn96–N116": 3.76, "Sn114–N116": 2.13}, "other_bonds_since_the_reactants": "Zn91–O105, Zn93–O107 and Zn95–O103 formed"}, {"state": "saddle 1", "is": "a saddle", "energy_eV": -0.08, "lengths_Å": {"Sn114–O142": 2.24, "H143–O106": 1.27, "H111–N116": 2.1, "O142–H143": 1.16, "O106–H111": 0.97, "Zn96–N116": 3.83, "Sn114–N116": 2.13}, "angles_deg": {"H143–O142–Sn114": 83, "N116–Sn114–O142": 88, "O142–H143–O106": 158, "H111–O106–H143": 103, "O106–H111–N116": 130, "Zn96–N116–H111": 50, "Sn114–N116–H111": 79}, "imaginary_wavenumber_per_cm": 351, "stiff_vibrations_per_cm": [1553, 1649, 3589, 3831], "bonded_neighbours_Å": {"Zn96": "O89 2.00, O84 2.04, O79 2.05, O104 2.17, O108 2.21", "O106": "H111 0.97, Zn102 2.02", "H111": "O106 0.97", "Sn114": "O103 1.97, O142 2.24, N125 2.05, N116 2.13, N134 2.19", "N116": "C117 1.45, C115 1.46, Sn114 2.13", "O142": "H144 0.96, H143 1.16, Sn114 2.24", "H143": "O142 1.16"}, "bader_charges_e": {"Zn96": 1.34, "O106": -1.27, "H111": 0.57, "Sn114": 2.3, "N116": -1.18, "O142": -1.22, "H143": 0.63}, "gap_eV": {"r²SCAN+rVV10": 1.42, "HSE06-D3(BJ)": 2.56}, "dipole_e_Å": 0.05, "other_bonds_since_the_reactants": "Zn91–O105, Zn93–O107 and Zn95–O103 formed, and O106–Sn114 parted"}, {"state": "intermediate 1", "is": "a minimum", "energy_eV": -0.3, "lengths_Å": {"Sn114–O142": 2.08, "H143–O106": 0.99, "H111–N116": 1.86, "O142–H143": 1.75, "O106–H111": 1.0, "Zn96–N116": 3.9, "Sn114–N116": 2.16}, "other_bonds_since_the_reactants": "Zn93–O107 and Zn95–O103 formed, and O106–Sn114 parted"}, {"state": "saddle 2", "is": "a saddle", "energy_eV": -0.25, "lengths_Å": {"Sn114–O142": 2.05, "H143–O106": 0.97, "H111–N116": 1.42, "O142–H143": 2.08, "O106–H111": 1.14, "Zn96–N116": 3.99, "Sn114–N116": 2.2}, "angles_deg": {"H143–O142–Sn114": 85, "N116–Sn114–O142": 87, "O142–H143–O106": 135, "H111–O106–H143": 103, "O106–H111–N116": 158, "Zn96–N116–H111": 45, "Sn114–N116–H111": 84}, "imaginary_wavenumber_per_cm": 399, "stiff_vibrations_per_cm": [1360, 1746, 3632, 3845], "bonded_neighbours_Å": {"Zn96": "O89 2.00, O84 2.03, O79 2.06, O104 2.16, O108 2.22", "O106": "H143 0.97, H111 1.14, Zn102 2.04", "H111": "O106 1.14", "Sn114": "O103 1.99, O142 2.05, N125 2.04, N134 2.20, N116 2.20", "N116": "C117 1.46, C115 1.46, Sn114 2.20", "O142": "H144 0.96, Sn114 2.05", "H143": "O106 0.97"}, "bader_charges_e": {"Zn96": 1.35, "O106": -1.27, "H111": 0.58, "Sn114": 2.32, "N116": -1.19, "O142": -1.22, "H143": 0.6}, "gap_eV": {"r²SCAN+rVV10": 1.46, "HSE06-D3(BJ)": 2.6}, "dipole_e_Å": 0.01, "other_bonds_since_the_reactants": "Zn93–O107 and Zn95–O103 formed, and O106–Sn114 parted"}, {"state": "the path's end", "is": "a minimum", "energy_eV": -1.26, "lengths_Å": {"Sn114–O142": 2.04, "H143–O106": 0.97, "H111–N116": 1.02, "O142–H143": 2.1, "O106–H111": 2.56, "Zn96–N116": 3.97, "Sn114–N116": 2.38}, "stiff_vibrations_per_cm": [1462, 3414, 3751, 3856], "bonded_neighbours_Å": {"Zn96": "O89 1.99, O84 2.03, O79 2.05, O104 2.15, O108 2.27", "O106": "H143 0.97, Zn102 1.99, Sn114 2.18", "H111": "N116 1.02", "Sn114": "O103 2.00, O142 2.04, O106 2.18, N125 2.08, N134 2.19, N116 2.38", "N116": "H111 1.02, C117 1.47, C115 1.47, Sn114 2.38", "O142": "H144 0.96, Sn114 2.04", "H143": "O106 0.97"}, "bader_charges_e": {"Zn96": 1.34, "O106": -1.27, "H111": 0.39, "Sn114": 2.42, "N116": -1.09, "O142": -1.23, "H143": 0.58}, "gap_eV": {"r²SCAN+rVV10": 1.03, "HSE06-D3(BJ)": 2.14}, "dipole_e_Å": -0.05, "other_bonds_since_the_reactants": "Zn91–O105, Zn93–O107 and Zn95–O103 formed"}, {"state": "the surface after the step", "is": "a minimum", "lengths_Å": {"Sn114–O142": 2.01, "H143–O106": 0.96, "O142–H143": 2.14}, "stiff_vibrations_per_cm": [3776, 3815], "bonded_neighbours_Å": {"Zn96": "O89 2.01, O84 2.04, O79 2.04, O104 2.18, O108 2.19", "O106": "H143 0.96, Zn102 2.00, Sn114 2.17", "Sn114": "O103 1.94, O142 2.01, O106 2.17, N125 2.08, N134 2.17", "O142": "H144 0.96, Sn114 2.01", "H143": "O106 0.96"}, "bader_charges_e": {"Zn96": 1.34, "O106": -1.26, "Sn114": 2.36, "O142": -1.22, "H143": 0.58}, "gap_eV": {"r²SCAN+rVV10": 1.04, "HSE06-D3(BJ)": 2.16}, "band_edges_from_the_vacuum_eV": {"r²SCAN+rVV10": {"highest_filled": -4.54, "lowest_empty": -3.5}, "HSE06-D3(BJ)": {"highest_filled": -5.19, "lowest_empty": -3.02}}, "dipole_e_Å": -0.18, "other_bonds_since_the_reactants": "Zn91–O105, Zn93–O107 and Zn95–O103 formed"}, {"state": "the leaving gas", "is": "a molecule of C₂H₇N", "lengths_Å": {"H111–N116": 1.01}, "stiff_vibrations_per_cm": [1477, 3517], "bonded_neighbours_Å": {"H111": "N116 1.01", "N116": "H111 1.01, C115 1.45, C117 1.45"}, "bader_charges_e": {"H111": 0.34, "N116": -1.03}, "homo_lumo_gap_eV": {"r²SCAN+rVV10": 5.15, "HSE06-D3(BJ)": 5.61}}]}, "structures": {"about": "Positions in Å of the reacting groups and the atoms that hold them, with the vacuum along +z. The slab is periodic in its plane, so two bonded atoms may be printed a cell apart. The minima and saddles are r²SCAN+rVV10's.", "the path's start": "O79 7.40 9.60 14.93; O84 7.31 6.43 14.91; O89 4.48 8.06 14.61; Zn96 6.24 8.05 15.57; Zn102 9.21 6.49 15.34; O103 10.65 9.94 16.80; O104 5.26 6.47 16.71; O106 9.29 6.94 17.34; O108 5.28 9.69 16.67; H111 8.43 7.37 17.41; Sn114 10.35 8.69 18.30; C115 8.15 10.66 18.56; N116 8.30 9.21 18.49; C117 7.52 8.61 19.55; H118 8.77 11.14 17.79; H119 8.45 11.08 19.54; H120 7.10 10.95 18.39; H121 6.48 8.98 19.51; H122 7.46 7.52 19.44; H123 7.89 8.85 20.57; N125 11.11 9.68 19.96; N134 12.14 7.64 17.61; O142 9.98 6.71 19.83; H143 9.55 6.38 19.00; H144 9.27 6.91 20.44", "saddle 1": "O79 7.42 9.60 14.94; O84 7.29 6.42 14.88; O89 4.48 8.07 14.61; Zn96 6.24 8.04 15.56; Zn102 9.18 6.45 15.34; O103 10.73 9.95 16.80; O104 5.26 6.48 16.70; O106 9.15 6.77 17.33; O108 5.28 9.70 16.67; H111 8.44 7.44 17.41; Sn114 10.51 8.83 18.41; C115 8.23 10.70 18.43; N116 8.43 9.26 18.46; C117 7.61 8.70 19.52; H118 8.87 11.16 17.67; H119 8.45 11.19 19.39; H120 7.18 10.93 18.18; H121 6.58 9.06 19.42; H122 7.56 7.61 19.47; H123 7.94 9.00 20.54; N125 11.28 9.88 19.99; N134 12.22 7.71 17.62; O142 10.08 6.94 19.52; H143 9.55 6.65 18.53; H144 9.41 7.05 20.20", "saddle 2": "O79 7.44 9.58 14.96; O84 7.26 6.41 14.84; O89 4.49 8.06 14.61; Zn96 6.24 8.02 15.56; Zn102 9.13 6.51 15.34; O103 10.79 9.89 16.79; O104 5.26 6.45 16.68; O106 8.86 7.08 17.28; O108 5.30 9.69 16.66; H111 8.58 8.10 17.68; Sn114 10.77 8.93 18.53; C115 8.25 10.62 18.26; N116 8.60 9.23 18.54; C117 7.83 8.79 19.71; H118 8.86 11.01 17.45; H119 8.42 11.26 19.14; H120 7.19 10.71 17.99; H121 6.77 9.01 19.56; H122 7.92 7.71 19.84; H123 8.14 9.29 20.63; N125 11.61 10.22 19.87; N134 12.39 7.74 17.62; O142 10.44 7.25 19.66; H143 9.26 6.64 18.05; H144 9.87 7.44 20.41", "the path's end": "O79 7.41 9.58 14.96; O84 7.29 6.40 14.87; O89 4.49 8.07 14.62; Zn96 6.25 8.00 15.55; Zn102 9.18 6.54 15.34; O103 10.60 9.92 16.83; O104 5.26 6.47 16.70; O106 9.24 7.26 17.20; O108 5.33 9.72 16.71; H111 7.85 9.35 17.66; Sn114 10.43 8.67 18.38; C115 8.31 11.11 18.57; N116 8.26 9.65 18.54; C117 7.43 9.11 19.63; H118 8.94 11.45 17.75; H119 8.77 11.43 19.51; H120 7.30 11.55 18.49; H121 6.42 9.56 19.62; H122 7.36 8.03 19.54; H123 7.90 9.35 20.58; N125 11.19 9.91 19.86; N134 12.23 7.68 17.62; O142 9.88 7.22 19.71; H143 8.95 6.68 17.91; H144 9.80 7.56 20.61"}, "notes_on_the_results": {"doubts": ["The path's start lies 1.08 eV above the adsorbed complex. No path up to it was converged, so a higher saddle may lie there. Or a much easier way may start from that complex.", "In the adsorbed complex, from which the barrier counts, the gas is bonded to Zn99 and not to the reacting site. It binds there by 1.30 eV in r²SCAN+rVV10, so much of that value may be its release, and not the reaction's own barrier."]}, "run_times": ["search for the lowest product with the learned potential PET-MAD and D3(BJ), 2 runs (144 to 151 atoms): 557 to 785 s each on 16 vCPUs (AMD EPYC).", "first guesses at the step's saddles with the learned potential PET-MAD and D3(BJ), 2 runs (144 to 151 atoms): 771 to 816 s each on 16 vCPUs (AMD EPYC).", "relaxations with a learned potential, and not DFT, 3 runs (134 to 144 atoms): 52 to 61 s each on one shared H100.", "checks of the proposed structures with the learned potential PET-MAD and D3(BJ), 3 runs (144 to 151 atoms): 63 to 485 s each on 8 vCPUs (AMD EPYC, Intel Xeon).", "r²SCAN+rVV10 relaxation in our DFT code, with the learned potential PET-MAD choosing the steps, 16 runs (114 to 144 atoms): 41 to 571 s each on 16 vCPUs (AMD EPYC, Intel Xeon).", "r²SCAN+rVV10 single point in our DFT code, with a search for lower electronic states, 21 runs (114 to 144 atoms): 57 to 138 s each on 16 vCPUs (AMD EPYC, AMD EPYC 9R45, Intel Xeon).", "r²SCAN+rVV10 relaxation of a molecule in our DFT code, with the learned potential PET-MAD choosing the steps (37 atoms): 37 s on 16 vCPUs (AMD EPYC).", "r²SCAN+rVV10 single point of a molecule in our DFT code, with a search for lower electronic states (37 atoms): 30 s on 16 vCPUs (AMD EPYC).", "search for the step's paths with the learned potential PET-MAD and D3(BJ) (144 atoms): 18,400 s on 16 vCPUs (AMD EPYC).", "searches for saddles and their ends with a learned potential, and not DFT, 3 runs (144 atoms): 35 to 832 s each on one shared H100.", "turning groups about their bonds, with no energies: 3 s on 4 vCPUs (Intel Xeon).", "r²SCAN+rVV10 relaxation of a molecule in our DFT code, with the learned potential PET-MAD choosing the steps, 3 runs (3 to 10 atoms): 12 to 31 s each on 8 vCPUs (AMD EPYC, Intel Xeon).", "r²SCAN+rVV10 single point of a molecule in our DFT code, with a search for lower electronic states, 3 runs (3 to 10 atoms): 15 to 23 s each on 8 vCPUs (AMD EPYC).", "r²SCAN+rVV10 search for saddles and their ends in our DFT code, with the learned potential PET-MAD choosing the steps (144 atoms): 1,506 s on 16 vCPUs (AMD EPYC).", "rev-vdW-DF2 single point in our DFT code, with a search for lower electronic states, 2 runs (134 to 141 atoms): 60 to 91 s each on 16 vCPUs (Intel Xeon, Intel Xeon 6975P-C).", "RPBE single point in our DFT code, with a search for lower electronic states, 2 runs (134 to 141 atoms): 51 to 61 s each on 16 vCPUs (AMD EPYC).", "HSE06-D3(BJ) single point in our DFT code, with a search for lower electronic states, 2 runs (134 to 141 atoms): 16 to 30 s each on one H100.", "rev-vdW-DF2 single point of a molecule in our DFT code, with a search for lower electronic states, 2 runs (3 to 10 atoms): 11 to 15 s each on 8 vCPUs (AMD EPYC).", "RPBE single point of a molecule in our DFT code, with a search for lower electronic states, 2 runs (3 to 10 atoms): 6 to 8 s each on 8 vCPUs (AMD EPYC).", "HSE06-D3(BJ) single point of a molecule in our DFT code, with a search for lower electronic states, 2 runs (3 to 10 atoms): 12 to 19 s each on 8 vCPUs (AMD EPYC).", "rev-vdW-DF2 single points on 5 structures in our DFT code, with a search for lower electronic states (144 atoms): 260 s on 16 vCPUs (AMD EPYC).", "RPBE single points on 5 structures in our DFT code, with a search for lower electronic states (144 atoms): 275 s on 16 vCPUs (AMD EPYC 9755).", "HSE06-D3(BJ) single points on 5 structures in our DFT code, with a search for lower electronic states (144 atoms): 74 s on one H100.", "r²SCAN+rVV10 force constants by finite differences in our DFT code, 6 runs (134 to 144 atoms): 956 to 2,436 s each on 16 vCPUs (AMD EPYC, Intel Xeon, Intel Xeon Platinum 8488C).", "r²SCAN+rVV10 force constants by finite differences in our DFT code, 2 runs (3 to 10 atoms): 35 to 69 s each on 8 vCPUs (AMD EPYC)."]}